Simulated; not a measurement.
{"formula": "KTlIrF6", "space_group": "P-31c", "property": "magnetic ground state among collinear orders", "method": {"name": "r²SCAN", "program": "The DFT code, and the DFT code for spin–orbit coupling, in r²SCAN's locally collinear form", "known_error": "On insulators without a U in our tests, it told rightly whether a magnet has a net moment or is an antiferromagnet in 124 of 135, missed measured ordered moments by 0.4 μB on average, and gave an order to 9 of 22 that really have none. Its competing phases and elements may have used any of our builds. Put on one zero, their energies agreed within 0.13 meV per atom in nine of ten, but about one magnetic run in fifty ended in another state."}, "notes": ["The moments are spins alone, and a site's is that within a sphere whose radius is about 0.4 of its atom's shortest bond. That holds only a third to three quarters of a 4d or 5d ion's spin.", "The values with spin–orbit coupling rest on a further run, with no atom moved and the spins started along c. All the others leave it out.", "The magnetic orders were compared without spin–orbit coupling, which is strong on Ir, and can change which is lowest."], "caution": "Some of these results are doubtful; see the notes after them.", "structure": {"cell": {"a": 6.486, "c": 9.062}, "sites": [["K", "2c", "1/3", "2/3", 0.25], ["Tl", "2b", 0, 0, 0], ["Ir", "2d", "2/3", "1/3", 0.25], ["F", "12i", 0.0819, 0.4162, 0.6319]], "relaxed_in": "r²SCAN", "starting_structure": "a calculated one from the Alexandria database"}, "values": {"magnetic_order": "antiferromagnetic", "kind_of_order_is_decided_in_this_method": false, "net_moment_μB_per_formula_unit": 0.0, "site_moments_μB": {"Ir": [0.51, -0.51], "F": [0.06, -0.06, 0.0]}, "with_spin_orbit": {"sizes_of_spin_moments_μB": {"Ir": 0.03}}, "without_it_on_the_same_k_points": {"sizes_of_spin_moments_μB": {"Ir": 0.52}}, "list_of_orders": [{"order": "spins opposed in half of the Ir–Ir pairs at 5.88 Å and 2/3 at 6.49 Å", "energy_meV_per_magnetic_atom": -140}, {"order": "spins opposed in 2/3 of the Ir–Ir pairs at 5.88 Å and 2/3 at 6.49 Å", "energy_meV_per_magnetic_atom": -140}, {"order": "spins opposed in 1/3 of the Ir–Ir pairs at 5.88 Å and 2/3 at 6.49 Å", "energy_meV_per_magnetic_atom": -140}, {"order": "spins opposed in half of the Ir–Ir pairs at 5.88 Å and none at 6.49 Å", "energy_meV_per_magnetic_atom": -137}, {"order": "the ground state's order (spins opposed in all of the Ir–Ir pairs at 5.88 Å and none at 6.49 Å)", "energy_meV_per_magnetic_atom": -137}, {"order": "parallel spins", "energy_meV_per_magnetic_atom": 0}]}, "ground_state": {"method": "r²SCAN", "program": "The DFT code, and the DFT code for spin–orbit coupling, in r²SCAN's locally collinear form", "energy_above_hull_meV_per_atom": 44}, "notes_on_the_results": {"notes": ["By their coarse meshes of k-points, the list's energies can be several meV off.", "The magnetic order is undecided, since the lowest states are too close to rank with confidence. One of them has a net moment of 1.0 μB per formula unit, and the values are for another. Spins are opposed in all of the Ir–Ir pairs at 5.88 Å and in none at 6.49 Å. The spins form alternating (001) layers, 4.5 Å apart.", "This is the lowest state found from 15 collinear starts. The list's distances and energies, per Ir, are from rougher runs with fewer k-points, on one structure close to the final one. With the two compared states relaxed and with the full k-points, this state lies 0.7 meV per Ir below parallel spins. The gap depends on the order: in r²SCAN and on the same k-points, another state, with a net moment of 1.0 μB per formula unit, has a gap that is 0.09 eV narrower. In the list, the state at 0 is a metal.", "The starting structure's symmetry leaves electrons in a partly filled degenerate level, which this order's lower symmetry splits. Parallel spins weren't found with the same distortion, so the small difference between the two may hold more than a coupling of the spins.", "A distortion to a lower symmetry strains the crystal by up to 0.7% and shifts atoms by up to 0.07 Å, which is averaged out in the structure that is given. Before that averaging, Ir has 6 F (4 at 1.93 and 2 at 1.99 Å).", "Without a U, the gap in r²SCAN of a compound with moments on an open d shell can be several times too narrow.", "The two runs' gaps are 0.71 eV with the coupling and 0.56 eV without it. The gap with the coupling is given as it stands, so its difference from the ground state's own gap includes the change of PAW data. The spins' common axis was held where it started, and another may be lower in energy.", "With spin–orbit coupling, Ir's spin density can point many ways within each atom, and r²SCAN has no unique form for that. The run with it takes the locally collinear form, which follows the spin's direction at each point. The gap and Ir's spin can depend strongly on that choice, and on the code. The projected form, which is the DFT code's default and takes only the spin along one axis, tends to give narrower gaps, and the multicollinear form wider ones. None is known to be the most accurate.", "The integral of the spin density's size, whatever its direction, is 1.07 μB per formula unit with the coupling and 1.08 without it."]}}